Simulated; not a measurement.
{"formula": "Sb2O3", "space_group": "Pccn", "property": "point defect", "of": {"defect": "interstitial H"}, "method": {"name": "r²SCAN supercell at one k-point, searched from several starting structures in PBEsol, corrected for its size, and set against HSE06's band edges", "program": "VASP 6.6.1, with our DFT code for the band edges and the permittivity, and pydefect 0.10.1 for the correction", "known_error": "Hydrogen's levels were 0.07 eV from measured ones on average in eight semiconductors, though in wide gaps it came out deep where a shallow state is also seen; formation energies were 0.5 eV off for Schottky and Frenkel pairs, nearly all in halides, and a like calculation of neutral oxygen vacancies was 0.8 eV off."}, "notes": ["Charges from +1 to −1 were calculated, in a supercell of 80 atoms whose images lie 10.9 Å apart. There, at one mean-value k-point, away from Γ, VASP relaxed 14 defect structures with PBEsol, and then, with r²SCAN, the best at each charge that the defect held. A relaxation stops, often at its first step in the second functional, once it is predicted to gain under 4 meV more in the first or 8 meV in the second, and that gain is counted. One that runs out of steps may have up to 50 meV left. The size correction (after Kumagai and Oba) uses a static permittivity taken as 13 to over 200 by axis. In our DFT code's perturbation theory with r²SCAN a polar vibration is too near zero in frequency to fix the permittivity, and that vibration is taken as real and very soft.", "Only its likeliest places were calculated, so a lower one may have been missed. Only the nearest neighbours are listed, so longer bonds may be left out. HSE06 often makes so wide a gap too narrow, by a few tenths of an eV or, in the widest, by over 2 eV, so levels may lie further from one edge or both than is given, and one just inside the true gap may be missed. The edges' error also passes into the formation energies of charged states, and of those with a shallow or localised carrier.", "The remaining notes are on the crystal's structure and ground state.", "The gap in r²SCAN is typically 20 to 30% too narrow, by our tests."], "caution": "Some of these results are doubtful; see the notes after them.", "structure": {"cell": {"a": 5.029, "b": 12.519, "c": 5.438}, "sites": [["Sb", "8e", 0.0465, 0.1274, 0.1786], ["O", "4c", 0.25, 0.25, 0.5247], ["O", "8e", 0.152, 0.0592, 0.8567]], "relaxed_in": "r²SCAN", "starting_structure": "a measured one from the Crystallography Open Database"}, "values": {"host_band_gap_eV": 3.19, "stable_charges": [1, -1], "transition_levels": [{"charges": "+1/-1", "above_valence_band_eV": 2.23, "below_conduction_band_eV": 0.97}], "formation_energy_with_fermi_level_at_valence_band_top_eV": {"+1": -0.81, "-1": 3.64}, "formation_energy_with_fermi_level_in_mid_gap_eV": 0.78, "growth_for_these_energies": {"favours_the_defect": "most", "chemical_potentials_from_elements_at_0_K_eV": {"H": -0.71}, "in_equilibrium_with": ["H₂ gas at 1000 K and 1 bar"]}}, "ground_state": {"method": "r²SCAN", "program": "our DFT code", "energy_above_hull_meV_per_atom": 0, "magnetic_order": "none"}, "notes_on_the_results": {"notes": ["Aligned by the mean electrostatic potential, HSE06's valence-band top lies 0.38 eV below r²SCAN's, and its conduction-band bottom 0.20 eV above r²SCAN's, whose gap is 2.61 eV with the supercell's settings. These values leave out spin–orbit coupling, which hardly changes the ground state's gap. Unless it is said below, a deep level stays put while those edges move, so its depth changes by that edge's shift.", "The level (+1/−1) takes more than one electron at once (negative U), and there the charge 0 lies 0.56 eV higher with its electron self-trapped (and its self-interaction taken out).", "At a charge of +1, it has 1 O at 0.99 Å. At a charge of −1, it has 1 Sb at 1.78 Å.", "These further numbers aren't settled. The distortion that traps the electron costs 1.60 eV, so that its light would peak at 1.19 eV.", "With the Fermi level at the valence-band top, the formation energy is 1.97 eV at a charge of 0. By these runs that charge is never stable.", "H₂ is taken as no richer than at 1000 K and 1 bar, and all else is at 0 K. Steam and hydrogen's other gaseous compounds are counted only as solids at 0 K, so in a crystal that hydrogen reduces easily the true formation energy is higher. With the Fermi level less than 0.81 eV above the valence-band top its energy is below zero, so it would form until it had pushed the Fermi level back.", "Another form of this crystal is 2 meV per atom lower, so this one may be unstable to a distortion that this supercell can't hold.", "The remaining notes are on the crystal's structure and ground state.", "The crystal's relaxation moved far from the starting structure."]}, "run_times": {"this_property": ["Our DFT code, r²SCAN single point, 2 runs (20 atoms): 8 s (36 k-points) and 15 s (120 k-points) on 4 vCPUs (AMD EPYC).", "Our DFT code, HSE06 single point (20 atoms, 36 k-points): 53 s on 16 vCPUs (AMD EPYC).", "Our DFT code, r²SCAN single point with band energies (20 atoms, 64 k-points, bands at 4 k-points): 12 s on 4 vCPUs (AMD EPYC).", "Our DFT code, r²SCAN DFPT Γ-point phonons, permittivity and Born charges with their ground state (20 atoms, 48 k-points, further k-points of its own for the field's response): 69 s on 16 vCPUs (AMD EPYC).", "Our DFT code, r²SCAN DFPT Γ-point phonons with their ground state (20 atoms, 160 k-points): 1.7 min on 16 vCPUs (AMD EPYC).", "pydefect, finite-size charge corrections, 20 runs: 3 to 6 s each on 4 vCPUs (AMD EPYC), summing to 81 s.", "Its runs, timed or not, include those on the perfect crystal, and any on an element, but not those behind its hull of competing phases."]}}